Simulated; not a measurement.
{"formula": "Rb3H6TeO6Cl3", "space_group": "R-3c", "property": "phonon spectrum", "method": {"name": "harmonic phonons by finite displacements in r²SCAN", "program": "Our DFT code for the forces and phonopy 4.13 for the interpolation, with our own scripts for the force constants and sums", "known_error": "In our tests of r²SCAN, 11 of 136 crystals with a measured structure had an imaginary mode, and in 7 crystals whose lowest mode was at 20i to 73i cm⁻¹, VASP's lay within 9 cm⁻¹ of it."}, "notes": ["The force constants are from frozen waves at 4 distinct wavevectors, on a superlattice that is at least 18 Å across.", "The LO–TO splitting is from Born charges and ε∞ found by perturbation theory in our DFT code with r²SCAN.", "The optical frequencies at Γ are without the shift of the longitudinal modes.", "The zone's boundary is listed only where a wave doubles the cell.", "The dispersion's lines are in the reciprocal axes of the conventional cell, and run from Γ up to the wave that doubles the primitive cell. A point with * is interpolated, which is least sure for the lowest branches, and can make a real mode imaginary. At ζ = 0 the longitudinal modes have their shift for that direction. Only the lowest and the highest modes are listed, and … stands for the rest.", "A negative frequency is an imaginary one.", "Wavevectors q are in the reciprocal axes of the conventional cell. After ≡ comes the shortest equivalent one.", "The values leave out spin–orbit coupling.", "The remaining notes are on the crystal's structure and ground state.", "The gap in r²SCAN is typically 20 to 30% too narrow, by our tests."], "caution": "Some of these results are doubtful; see the notes after them.", "structure": {"cell": {"a": 14.614, "c": 10.533}, "sites": [["Rb", "18e", 0.4539, 0, 0.25], ["H", "36f", 0.0599, 0.1459, 0.3469], ["Te", "6b", 0, 0, 0], ["Cl", "18e", 0.2349, 0, 0.25], ["O", "36f", 0.022, 0.1197, 0.8995]], "relaxed_in": "r²SCAN", "starting_structure": "a calculated one from the Materials Project"}, "values": {"has_imaginary_modes": true, "most_imaginary_frequency_cm-1": -15, "most_imaginary_at": "Γ", "highest_frequency_cm-1": 3443, "optical_frequencies_at_gamma_cm-1": [-15, 21, 32, 32, 35, 35, 39, 39, 52, 54, 54, 57, 67, 69, 74, 74, 75, 75, 78, 79, 79, 84, 84, 84, 91, 91, 103, 103, 103, 127, 127, 133, 137, 141, 149, 149, 151, 151, 152, 152, 154, 155, 155, 186, 193, 208, 208, 223, 223, 267, 275, 306, 313, 329, 330, 330, 337, 338, 338, 339, 339, 345, 345, 537, 547, 547, 566, 566, 585, 599, 599, 606, 606, 614, 614, 626, 628, 629, 630, 649, 649, 652, 652, 653, 653, 692, 742, 1095, 1095, 1099, 1099, 1099, 1101, 1102, 1102, 1103, 1103, 1116, 1116, 3359, 3359, 3366, 3368, 3368, 3405, 3405, 3409, 3412, 3412, 3412, 3438], "highest_longitudinal_frequency_at_gamma_cm-1": 3441, "frequencies_at_zone_boundary_cm-1": {"q = (0, 1/2, 1) ≡ (1/2, 1/2, 0)": [-8, 14, 22, 29, 29, 33, 34, 40, 43, 49, 51, 53, 54, 57, 60, 62, 64, 65, 67, 70, 71, 74, 76, 78, 84, 86, 89, 91, 96, 98, 99, 104, 125, 126, 137, 142, 144, 144, 150, 151, 152, 154, 156, 157, 158, 161, 182, 202, 208, 209, 223, 225, 268, 274, 306, 313, 329, 331, 334, 337, 338, 338, 339, 341, 345, 346, 540, 548, 550, 565, 567, 586, 599, 600, 604, 604, 615, 621, 626, 628, 629, 633, 648, 650, 650, 653, 655, 669, 691, 740, 1092, 1093, 1100, 1100, 1101, 1102, 1102, 1103, 1103, 1105, 1115, 1120, 3358, 3359, 3366, 3368, 3369, 3403, 3408, 3409, 3414, 3414, 3429, 3443], "q = (0, 0, 3/2) ≡ (0, 1, 1/2)": [20, 20, 20, 20, 37, 37, 37, 37, 37, 37, 45, 45, 51, 51, 57, 57, 57, 57, 78, 78, 78, 78, 84, 84, 87, 87, 90, 90, 90, 90, 114, 114, 114, 114, 142, 142, 148, 148, 148, 148, 152, 152, 156, 156, 156, 156, 190, 190, 216, 216, 216, 216, 270, 270, 314, 314, 332, 332, 335, 335, 335, 335, 344, 344, 344, 344, 557, 557, 558, 558, 558, 558, 601, 601, 601, 601, 627, 627, 630, 630, 634, 634, 634, 634, 657, 657, 657, 657, 722, 722, 1094, 1094, 1094, 1094, 1100, 1100, 1103, 1103, 1113, 1113, 1113, 1113, 3364, 3364, 3364, 3364, 3380, 3380, 3414, 3414, 3414, 3414, 3432, 3432], "q = (1/2, 0, 1/2)": [23, 23, 26, 26, 31, 31, 33, 33, 46, 46, 47, 47, 56, 56, 60, 60, 67, 67, 70, 70, 73, 73, 77, 77, 83, 83, 90, 90, 99, 99, 114, 114, 117, 117, 138, 138, 146, 146, 149, 149, 151, 151, 154, 154, 161, 161, 190, 190, 216, 216, 217, 217, 273, 273, 313, 313, 332, 332, 332, 332, 334, 334, 343, 343, 345, 345, 554, 554, 555, 555, 560, 560, 601, 601, 601, 601, 627, 627, 629, 629, 637, 637, 639, 639, 651, 651, 656, 656, 722, 722, 1095, 1095, 1097, 1097, 1101, 1101, 1103, 1103, 1110, 1110, 1112, 1112, 3363, 3363, 3363, 3363, 3387, 3387, 3407, 3407, 3420, 3420, 3431, 3431]}, "dispersion_cm-1": {"(ζ, 0, 0)": {"ζ = 0": [-15, 0, 0, 0, 21, 32, 32, 35, 39, 39, 42, 52, 54, 54, 57, 67, 69, 74, 74, 75, "…", 3409, 3412, 3412, 3438, 3441], "ζ = 3/4*": [10, 13, 21, 24, 27, 34, 38, 41, 45, 46, 47, 54, 56, 57, 59, "…", 3408, 3415, 3417, 3427, 3443], "ζ = 3/2": [-8, 14, 22, 29, 29, 33, 34, 40, 43, 49, 51, 53, 54, 57, 60, "…", 3409, 3414, 3415, 3429, 3443]}, "(ζ, ζ, 0)": {"ζ = 0": [-15, 0, 0, 0, 21, 32, 32, 35, 39, 39, 42, 52, 54, 54, 57, 67, 69, 74, 74, 75, "…", 3409, 3412, 3412, 3438, 3441], "ζ = 1/3*": [6, 12, 19, 26, 29, 32, 33, 40, 43, 45, 48, 52, 56, 56, 58, "…", 3408, 3413, 3414, 3431, 3443], "ζ = 1/2": [-8, 14, 22, 29, 29, 33, 34, 40, 43, 49, 51, 53, 54, 57, 60, "…", 3409, 3414, 3415, 3429, 3443]}, "(0, 0, ζ)": {"ζ = 0": [0, 0, 0, 21, 32, 32, 35, 35, 39, 39, 43, 52, 54, 54, 57, 67, 69, 74, 74, 75, 75, 79, 79, 79, "…", 3405, 3405, 3409, 3412, 3412, 3412, 3438], "ζ = 3/4*": [16, 16, 23, 23, 30, 39, 41, 42, 42, 51, 51, 51, 56, 56, 61, 61, 63, 68, 68, 69, 69, 73, 73, "…", 3405, 3405, 3409, 3417, 3421, 3421, 3440], "ζ = 3/2": [20, 20, 20, 20, 37, 37, 37, 37, 37, 37, 45, 45, 51, 51, 57, 57, 57, 57, 78, 78, 78, 78, 84, 84, 87, 87, 90, 90, 90, 90, 114, 114, 114, 114, 142, 142, 148, 148, 148, 148, 152, 152, 156, 156, 156, 156, "…", 1113, 1113, 1113, 1113, 3364, 3364, 3364, 3364, 3380, 3380, 3414, 3414, 3414, 3414, 3432, 3432]}}, "density_of_states": {"bin_width_cm-1": 200, "percent_of_modes": [42, 16, 7, 14, 0, 11, 0, 0, 0, 0, 0, 0, 0, 0, 0, 0, 5, 6], "percent_imaginary": "<0.1"}, "mean_frequency_cm-1": null, "zero_point_energy_meV_per_atom": null, "vibrational_entropy_J_per_K_mol_atoms": null, "isochoric_heat_capacity_J_per_K_mol_atoms": null}, "ground_state": {"method": "r²SCAN", "program": "our DFT code", "energy_above_hull_meV_per_atom": 0, "magnetic_order": "none"}, "notes_on_the_results": {"notes": ["There are imaginary modes at 2 of the 4 wavevectors that were calculated. The lowest calculated mode is 15i cm⁻¹ at Γ. It has 52% of its kinetic energy on Rb, 22% on Cl, 14% on Te and 12% on O, and moves the atoms mostly along c. So the crystal would probably distort at 0 K, unless zero-point motion prevents it. Heat can make such a structure stable, which harmonic phonons can't show.", "The sums over the modes don't count as values, since they need every mode to be real. With every imaginary mode taken as a real one of the same size, the sums over the zone give a mean frequency of 690 cm⁻¹, a zero-point energy of 128.3 meV per atom, and at 298 K an entropy of 25.2 and a heat capacity of 16.6 J/(K·mol of atoms). The lowest gap in the spectrum runs from 127 to 133 cm⁻¹."]}, "run_times": {"this_property": ["Our DFT code, r²SCAN single point (38 atoms, 32 k-points): 29 s on 4 vCPUs (AMD EPYC).", "Our DFT code, r²SCAN single point, 92 runs: from 13 s (38 atoms, 32 k-points) to 35 s (76 atoms, 16 k-points) on 16 vCPUs (AMD EPYC), summing to 39 min.", "Our DFT code, r²SCAN DFPT permittivity and Born charges with their ground state (38 atoms, 3×3×3 k-mesh, further k-points of its own for the field's response): 18 s on 16 vCPUs (AMD EPYC).", "phonopy, phonon spectrum and thermal properties from given force constants (38 atoms): 8 s on 4 vCPUs (AMD EPYC).", "phonopy, phonon density of states from given force constants (38 atoms): 3 s on 4 vCPUs (AMD EPYC).", "phonopy, phonon dispersion from given force constants (38 atoms): 2 s on 4 vCPUs (AMD EPYC).", "Together these used 11 vCPU-hours."]}}